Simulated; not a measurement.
{"formula": "TiNb4S8", "space_group": "P6_3/mmc", "property": "surface energy and work function", "of": {"face": "(0 0 0 1)", "termination": "half a plane of Ti, with 4 S at 1.50 Å beneath it as cut"}, "method": {"name": "r²SCAN on a slab", "program": "dft", "known_error": "In our r²SCAN tests on four faces of Fe and Ni, work functions were 0.25 to 1.0 eV too low, and Fe's mean surface energy matched measurement; other magnets' are untested."}, "notes": ["The slab was started in the crystal's magnetic order, and no other was tried at the face.", "The surface stress is rough: in our test on one face of a metal, it went from 0.8 to 1.9 N/m with the mesh and the thickness.", "The moments are sizes, for each element's outermost atoms, however deep those lie. Each is within a sphere whose radius is about 0.4 of its atom's shortest bond, so a change in that bond at the face changes the value by that alone.", "The cut leaves half of one plane on each side, and a face that ends in a whole plane can have very different values.", "The cut breaks 7.8 Ti–S (2.44 to 2.45 Å) and 2.6 Ti–Nb (3.08 Å) bonds per nm², for the two new faces together.", "The slab is bare and stoichiometric. A learned potential (PET-OMat) chose its cut and starting positions, from which r²SCAN relaxed it. A reconstruction may have been missed, and no other thickness was tried.", "The remaining notes are on the crystal's structure and ground state.", "Without a U, r²SCAN can turn an insulating sulfide or selenide with moments into a metal, as r²SCAN did GaV₄S₈ in our tests, though most such metals had no gap in HSE06 either."], "caution": "The crystal's structure or ground state is in some doubt; see the notes after the results.", "structure": {"cell": {"a": 6.681, "c": 12.318}, "sites": [["Ti", "2a", 0, 0, 0], ["Nb", "2b", 0, 0, 0.25], ["Nb", "6h", 0.4946, 0.9892, 0.25], ["S", "4f", "1/3", "2/3", 0.1214], ["S", "12k", 0.1666, 0.3332, 0.6224]], "relaxed_in": "r²SCAN", "starting_structure": "a calculated one from the Materials Project", "slab": {"atoms": 52, "thickness_A": 12.3, "surface_cell": {"a": 6.68, "b": 11.57, "gamma": 90.0}}}, "values": {"surface_energy_J_per_m2": 0.8, "work_function_eV": 3.82, "tensile_surface_stress_averaged_over_directions_N_per_m": -0.3, "outer_atoms_move_out_from_slab_middle_A": {"Ti": -0.14}, "moment_within_spheres_of_topmost_atoms_μB": {"Ti": 1.33}, "their_moment_within_spheres_in_the_crystal_μB": {"Ti": 0.39}}, "ground_state": {"method": "r²SCAN", "program": "dft", "energy_above_hull_meV_per_atom": 0, "magnetic_order": "ferromagnetic"}, "notes_on_the_results": {"notes": ["Another cut of this face gives 0.87 J/m², as the mean of its two sides.", "The remaining notes are on the crystal's structure and ground state.", "DFT often gives a metal weak moments that the real one lacks, so this one's may not be real."]}, "run_times": {"this_property": ["The learned potential PET-OMat, first guess at the structure, which DFT may not use (52 atoms): 9 s on 4 vCPUs (AMD EPYC).", "The learned potential PET-OMat, screening and relaxations of candidate slabs, 5 runs: from 9 s (at most 96 atoms) to 6.2 min (at most 162 atoms, 6 faces) on 16 vCPUs, summing to 12 min.", "r²SCAN relaxation in a fixed cell, 5 runs (spin-polarised, cell with vacuum): from 2.2 min (52 atoms, 18 k-points, 7 steps) to 27 min (104 atoms, 9 k-points, 14 steps) on 16 vCPUs (AMD EPYC), summing to 44 min.", "r²SCAN single point, 6 runs (52 atoms, spin-polarised): from 2.9 min (270 k-points) to 13 min (260 k-points) on 16 vCPUs (AMD EPYC), summing to 31 min.", "r²SCAN single point (104 atoms, 20 k-points, spin-polarised, cell with vacuum): 12 min on 32 vCPUs (AMD EPYC).", "Together these used 29 vCPU-hours.", "These runs were for 4 cuts of its faces together."]}}